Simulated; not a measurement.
{"formula": "Cu(C3H8ON)(HCO2)", "space_group": "P2_1/c", "property": "a calculation that gave no result", "of": {"calculation": "magnetocrystalline anisotropy", "settings": {"functional": "r2SCAN", "self-consistent": false}}, "method": {"name": "magnetocrystalline anisotropy, for the crystal as relaxed in r²SCAN+rVV10", "program": "dft"}, "notes": ["The remaining notes are on the crystal's structure and ground state.", "r²SCAN binds monovalent Cu in oxides too weakly against divalent Cu and the metal, by about 0.1 eV for each Cu atom in our test against measurement. So it makes Cu₂O unstable against CuO and Cu, though the real one is stable.", "Without a U, the gap in r²SCAN+rVV10 of a compound with moments on an open d shell can be several times too narrow.", "r²SCAN+rVV10 can choose the wrong magnetic order, or give one to a crystal that really has none."], "structure": {"cell": {"a": 8.288, "b": 8.62, "c": 8.318, "beta": 99.54}, "sites": [["N", "4e", 0.1843, 0.1136, 0.3506], ["H", "4e", 0.1589, 0.2288, 0.3616], ["H", "4e", 0.1648, 0.0644, 0.4581], ["H", "4e", 0.26, 0.6954, 0.0579], ["H", "4e", 0.3411, 0.2291, 0.6495], ["H", "4e", 0.3445, 0.5696, 0.5468], ["H", "4e", 0.3507, 0.0872, 0.9114], ["H", "4e", 0.3812, 0.5333, 0.8386], ["H", "4e", 0.438, 0.149, 0.4283], ["H", "4e", 0.4818, 0.6543, 0.3339], ["Cu", "4e", 0.0151, 0.027, 0.1787], ["C", "4e", 0.1877, 0.6714, 0.1558], ["C", "4e", 0.3061, 0.0518, 0.0233], ["C", "4e", 0.3557, 0.0911, 0.3297], ["C", "4e", 0.3861, 0.1513, 0.1659], ["O", "4e", 0.1348, 0.0651, -0.001], ["O", "4e", 0.1427, 0.5302, 0.1651], ["O", "4e", 0.1551, 0.722, 0.745]], "relaxed_in": "r²SCAN+rVV10", "starting_structure": "a measured one from the Crystallography Open Database"}, "ground_state": {"method": "r²SCAN+rVV10", "program": "dft", "energy_above_hull_meV_per_atom": 170, "magnetic_order": "antiferromagnetic"}, "notes_on_the_results": {"notes": ["The anisotropy is not settled, since second variation couldn't be solved, and self-consistent runs alone aren't made for an order of so low a symmetry. The finest k-mesh has 27 points, with a smearing of 0.05 eV."]}, "run_times": {"this_calculation": ["r²SCAN single point with force-theorem magnetic anisotropy, stopped by an error (72 atoms, 3×3×3 k-mesh, spin-polarised): 3.1 min on 16 vCPUs (AMD EPYC).", "r²SCAN single point (72 atoms, 3×3×3 k-mesh, spin-polarised): 95 s on 16 vCPUs (AMD EPYC).", "pymatgen, Ewald sums of magnetic dipoles: 1 s on 4 vCPUs (Intel Xeon).", "Together these used 74 vCPU-minutes."]}}